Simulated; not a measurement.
{"formula": "LaHPo", "space_group": "P-6m2", "property": "point defect", "of": {"defect": "Ti on La's site"}, "method": {"name": "DD-RSH-CAM supercell at one k-point, with the atoms held where r²SCAN left them after a search in PBEsol, and corrected for its size", "program": "Our DFT code for the hybrid's energies, with VASP 6.6.1 for the search and the defect's orbitals, our DFT code for the band gap and the permittivities, and pydefect 0.10.1 for the correction", "known_error": "Only four levels of V to Ni in semiconductors were checked, which were 0.5 eV from measured ones on average and up to 1.2. Those checks against measurement, and any on this hybrid's levels in the notes, took its energies from VASP, and weren't repeated with our DFT code's, which are used here."}, "notes": ["Charges from +1 to −3 were calculated, in a supercell of 48 atoms whose images lie 11.4 Å apart. There, at one mean-value k-point, away from Γ, VASP relaxed 21 defect structures with PBEsol, and then, with r²SCAN, the best at each charge that the defect held. A relaxation stops, often at its first step in the second functional, once it is predicted to gain under 4 meV more in the first or 8 meV in the second, and that gain is counted. One that runs out of steps may have up to 50 meV left. The size correction (after Kumagai and Oba) uses a static permittivity of 14.4 to 16.9 by axis.", "Where Ti has a partly filled d or f shell, its levels are less sure, since its structures and spins come from semilocal functionals, and a hybrid too can misplace such a shell. Much of the conduction-band bottom lies on La, whose 4f levels r²SCAN misplaces, so the defect's levels are less sure than usual.", "Each charge's spin was chosen at a k-point that splits degenerate levels, and in PBEsol unless another came close there, so a higher one may be the true one. Only the nearest neighbours are listed, so longer bonds may be left out.", "The remaining notes are on the crystal's structure and ground state.", "Nearly all the compounds of Po from which the hull is built are copies of like elements' compounds, so a missing competing phase is likelier than usual.", "Without spin–orbit coupling, the gap in r²SCAN of a compound of Pb, Bi or Po can be far wider than the real one, as it is in PbTe and Bi₂Te₃.", "With spin–orbit coupling a gap in r²SCAN is usually too narrow, so it needn't be nearer the real one than the gap without."], "structure": {"cell": {"a": 4.294, "c": 4.568}, "sites": [["La", "1a", 0, 0, 0], ["H", "1c", "1/3", "2/3", 0], ["Po", "1f", "2/3", "1/3", 0.5]], "relaxed_in": "r²SCAN", "starting_structure": "a guess, made by putting other elements into another crystal's structure, with its cell estimated from like compounds, by learned potentials and a fit to DFT's volumes"}, "values": {"host_band_gap_eV": 2.31, "stable_charges": [1, 0, -1], "transition_levels": [{"charges": "+1/0", "above_valence_band_eV": 0.85, "below_conduction_band_eV": 1.46}, {"charges": "0/-1", "above_valence_band_eV": 1.54, "below_conduction_band_eV": 0.77}]}, "ground_state": {"method": "r²SCAN", "program": "our DFT code", "energy_above_hull_meV_per_atom": 0, "magnetic_order": "none"}, "notes_on_the_results": {"notes": ["VASP then ran DD-RSH-CAM on four of the defect's structures and on the perfect cell, with the atoms held. Those are the states that were stable in r²SCAN or might become so, with any other spin that lay lowest in PBEsol but that neither of the two could hold, and the hybrid hasn't tested any other charge. The valence-band top is the perfect cell's highest level, moved by r²SCAN's step from its k-point to the true top, and the gap of 2.3 eV is DD-RSH-CAM's by our DFT code. These values leave out spin–orbit coupling, which narrows the ground state's gap by 0.59 eV. DD-RSH-CAM's share of exact exchange falls from 100% at short range to 10% at long range, which is the inverse of the crystal's electronic permittivity, and is half way between at 0.4 Å. Our DFT code then ran each of VASP's DD-RSH-CAM supercells again, with its own PAW files, starting from VASP's spins, and sought no other spin. The hybrid's energies and forces, the potentials for its size corrections and the perfect cell's levels are all our DFT code's. VASP's runs give only the shapes and heights of the defect's orbitals, which decide whether a state counts, and the atoms' shares of the spin.", "As the Fermi level rises through the gap, the defect's charge goes from +1 to 0, then −1. (+1/0) lies 0.85 eV above the valence-band top and 1.46 eV below the conduction-band bottom. (0/−1) lies 1.54 eV above the valence-band top and 0.77 eV below the conduction-band bottom.", "Counting from the valence-band top, the study from r²SCAN's energies, in HSE06's gap of 2.2 eV, has (+1/0) at 1.42 eV; (0/−1) at 1.75 eV. That puts (+1/0) 0.82 eV and (0/−1) 0.48 eV below HSE06's conduction-band bottom.", "At a charge of +1, it has 3 H at 1.88 Å and 6 Po at 3.24 Å, where La had 3 H at 2.48 Å and 6 Po at 3.37 Å. At a charge of 0, with one unpaired electron and 92% of the atoms' spin on one Ti, it has 2 H at 1.92 Å and 6 Po at 2.97 to 3.47 Å, where La had 3 H at 2.48 Å and 6 Po at 3.37 Å (of which 1 H is now 3.31 Å away), and lies 0.5 Å off the site. At a charge of −1, with two unpaired electrons and 96% of the atoms' spin on one Ti, it has 2 H at 2.02 Å and 4 Po at 2.91 to 3.39 Å, where La had 3 H at 2.48 Å and 6 Po at 3.37 Å (of which 1 H is now 3.44 Å away and 2 Po are now 3.72 Å away), and lies 0.6 Å off the site."]}, "run_times": {"this_property": ["Our DFT code, r²SCAN DFPT permittivity and Born charges with their ground state (3 atoms, 294 k-points, 384-point k-mesh for the field's response in a reduced basis, 1,440-point k-mesh for the sum of the electric susceptibility): 98 s on 4 vCPUs (Intel Xeon).", "Our DFT code, RPA@r²SCAN dielectric matrix at one q-point with its ground state (3 atoms, 2×2×2 k-mesh, 655 empty bands, 150 eV screening cutoff): 9 s on 4 vCPUs (Intel Xeon).", "Our DFT code, DD-RSH-CAM single point (3 atoms, 135 k-points): 18 s on 16 vCPUs (Intel Xeon).", "Our DFT code, DD-RSH-CAM's screened stand-in single point with band energies (3 atoms, 135 k-points, bands at 4 k-points): 26 s on 16 vCPUs (Intel Xeon).", "Our DFT code, r²SCAN single point (3 atoms, 135 k-points): 2 s on 4 vCPUs (Intel Xeon).", "Our DFT code, HSE06 single point with band energies (3 atoms, 135 k-points, bands at 4 k-points): 14 s on 16 vCPUs (AMD EPYC).", "Our DFT code, r²SCAN single point with band energies (3 atoms, 7×7×7 k-mesh, bands at 4 k-points): 3 s on 4 vCPUs (AMD EPYC).", "Our DFT code, r²SCAN DFPT Γ-point phonons, permittivity and Born charges with their ground state (3 atoms, 294 k-points, 384-point k-mesh for the field's response in a reduced basis, 1,440-point k-mesh for the sum of the electric susceptibility): 73 s on 4 vCPUs (AMD EPYC).", "pydefect, finite-size charge corrections, 28 runs: 1 to 3 s each on 4 vCPUs, summing to 65 s.", "Our DFT code, DD-RSH-CAM single point of a supercell, 5 runs (48 atoms, 1 k-point): from 2.8 min to 36 min (spin-polarised) on 4 vCPUs (Intel Xeon), summing to 63 min.", "Its runs, timed or not, include those on the perfect crystal, and the semilocal search for the defect's structures."]}}